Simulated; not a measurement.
{"formula": "NaAcF4", "space_group": "P4/mmm", "property": "refractive index and optical absorption", "method": {"name": "r²SCAN by independent particles, moved to HSE06's gap, without excitons, local fields, phonons or spin–orbit coupling", "program": "dft", "known_error": "In our tests on 54 crystals with direct gaps over 1.2 eV, it missed the refractive index measured below the gap by 3% on average, while Abbe numbers were about a quarter too high, and absorption near the edge was often only half the measured."}, "notes": ["The onsets rest on HSE06's gap, which is too narrow in such halides, and leave out excitons, which lower a real edge and so take back part of that error. In our tests on five, that gap lay from 1.5 eV under the measured edge of absorption to 0.3 above it.", "The remaining notes are on the crystal's structure and ground state.", "The gap of a halide in r²SCAN is typically 25 to 35% too narrow, by our tests."], "caution": "Some of these results are doubtful; see the notes after them.", "structure": {"cell": {"a": 4.149, "c": 5.65}, "sites": [["Na", "1a", 0, 0, 0], ["Ac", "1d", 0.5, 0.5, 0.5], ["F", "4i", 0, 0.5, 0.2529]], "relaxed_in": "r²SCAN", "starting_structure": "a calculated one from the Alexandria database"}, "values": {"refractive_index_at_long_wavelengths": 1.47, "electronic_permittivity": 2.17, "refractive_index_at_589_nm": 1.48, "refractive_index_at_589_nm_by_polarisation": {"across c": 1.49, "along c": 1.47}, "birefringence_at_long_wavelengths": 0.014, "birefringence_at_589_nm": 0.014, "abbe_number": 98, "onset_of_direct_absorption_at_1_per_μm_eV": 8.76, "onset_above_band_gap_eV": 0.34, "onset_of_direct_absorption_at_10_per_μm_eV": 9.41, "direct_absorption_at_589_nm_per_μm": 0, "efficiency_of_an_ideal_solar_cell_0.5_μm_thick_by_direct_absorption_percent": 0.0}, "ground_state": {"method": "r²SCAN", "program": "dft", "energy_above_hull_meV_per_atom": 65, "magnetic_order": "none"}, "notes_on_the_results": {"notes": ["Every transition is moved up by 1.38 eV, which makes the least direct gap 8.66 eV, as in HSE06. The band gap in HSE06 is 8.42 eV, and without phonons nothing is absorbed between the two.", "The transition across r²SCAN's least direct gap, at Γ, is forbidden or nearly so: its Kane energy 2|p|²/m is under 0.01 eV. The first transition at that point whose mean Kane energy is 1 eV or more lies 0.10 eV higher.", "The polarisations' onsets lie close together: their spread, from where one reaches 1 per μm to where all do, is 0.05 eV.", "Up to 16 eV, the mean ε₂, smoothed by 0.1 eV, has a peak of 3.8 at 13.3 eV.", "Spin–orbit coupling, which is left out, narrows the least direct gap by 0.20 eV, and may move the onsets by as much.", "The remaining notes are on the crystal's structure and ground state.", "Another structure of this formula, one built by analogy with a form of NaYF₄, in space group P3, lies 32 meV per atom below the crystal."]}, "run_times": {"this_property": ["HSE06 single point with band energies (6 atoms, 64 k-points, bands at 1 k-point): 4 s on 16 vCPUs (AMD EPYC).", "r²SCAN single point with independent-particle optics, 2 runs (6 atoms, 245 k-points): 8 s (1 k-point for the optics, 28 empty bands) and 1.7 min (36 empty bands, k·p interpolation between the k-points) on 4 vCPUs (Intel Xeon).", "Together these used 8.3 vCPU-minutes."]}}